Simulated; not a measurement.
{"formula": "Na4ZnP6O18·6H2O", "space_group": "P-1", "property": "Bader charges", "method": {"name": "r²SCAN, with Bader's analysis of the density", "program": "our DFT code", "known_error": "In our tests on over 100 crystals, our DFT code's and VASP's mean charges of an element differed by 0.01 e in the median, and by about 0.3 e at most, in perchlorates, where our DFT code's match a calculation with all the electrons."}, "notes": ["Sites are numbered by element in the order of the structure's list, and are given only where an element's atoms differ by 0.05 e or more.", "A Bader charge is not an oxidation state: in a salt it's usually smaller, and in an alloy it also counts how the atoms share the space.", "Our own script averages the atoms' charges, and gives any maximum of the density on a bond between two like atoms of a non-metal or metalloid to those atoms.", "The remaining notes are on the crystal's structure and ground state.", "The gap in r²SCAN is typically 20 to 30% too narrow, by our tests."], "structure": {"cell": {"a": 7.351, "b": 9.092, "c": 9.225, "alpha": 64.41, "beta": 74.64, "gamma": 71.93}, "sites": [["Na", "2i", 0.1475, 0.1571, 0.5933], ["Na", "2i", 0.3692, 0.7823, 0.4771], ["Zn", "1a", 0, 0, 0], ["H", "2i", 0.2583, 0.4712, 0.4968], ["H", "2i", 0.3221, 0.7908, 0.0862], ["H", "2i", 0.1947, 0.687, 1.0771], ["H", "2i", 0.2858, 0.4184, 0.3555], ["H", "2i", 0.3407, 0.8427, 0.7938], ["H", "2i", 0.5204, 0.8911, 0.6707], ["P", "2i", 0.0418, 0.5664, 0.743], ["P", "2i", 0.1486, 0.1256, 0.2136], ["P", "2i", 0.3131, 0.2413, 0.8708], ["O", "2i", 0.014, 0.7038, 0.8188], ["O", "2i", 0.0594, 0.0033, 0.2046], ["O", "2i", 0.1141, 0.6409, 0.5647], ["O", "2i", 0.1348, 0.5018, 0.2031], ["O", "2i", 0.1791, 0.1649, 0.8424], ["O", "2i", 0.2184, 0.4361, 0.8333], ["O", "2i", 0.2312, 0.0769, 0.3631], ["O", "2i", 0.2372, 0.7937, 0.0181], ["O", "2i", 0.3167, 0.1741, 0.0626], ["O", "2i", 0.3256, 0.3781, 0.462], ["O", "2i", 0.3871, 0.8879, 0.6773], ["O", "2i", 0.4829, 0.7772, 0.2104]], "relaxed_in": "r²SCAN", "starting_structure": "a measured one from the Crystallography Open Database"}, "values": {"mean_charges_e": {"Na": 0.9, "Zn": 1.46, "H": 0.63, "P": 3.87, "O": -1.49}, "charges_of_unlike_sites_e": {"O1": -1.6, "O2": -1.54, "O3": -1.56, "O4": -1.54, "O5": -1.55, "O6": -1.61, "O7": -1.56, "O8": -1.26, "O9": -1.61, "O10": -1.29, "O11": -1.26, "O12": -1.54}, "mean_basin_volumes_Å3": {"Na": 9.0, "Zn": 8.6, "H": 1.8, "P": 2.9, "O": 17.4}}, "ground_state": {"method": "r²SCAN", "program": "our DFT code", "energy_above_hull_meV_per_atom": 24, "magnetic_order": "none"}, "notes_on_the_results": {"notes": ["The basins leave out 4% of the cell, where the density is under 0.001 electrons per bohr³."]}, "run_times": {"this_property": ["Our DFT code, r²SCAN single point with Bader charges (47 atoms, 80 k-points): 41 s on 16 vCPUs (AMD EPYC)."]}}